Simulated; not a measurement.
{"formula": "LaYIn2Se4", "space_group": "P2/m", "property": "Bader charges", "method": {"name": "r²SCAN+rVV10, with Bader's analysis of the density", "program": "our DFT code", "known_error": "In our tests on over 100 crystals, our DFT code's and VASP's mean charges of an element differed by 0.01 e in the median, and by about 0.3 e at most, in perchlorates, where our DFT code's match a calculation with all the electrons."}, "notes": ["A Bader charge is not an oxidation state: in a salt it's usually smaller, and in an alloy it also counts how the atoms share the space.", "Our own script averages the atoms' charges, and gives any maximum of the density on a bond between two like atoms of a non-metal or metalloid to those atoms."], "caution": "The crystal's structure or ground state is in some doubt; see the notes after the results.", "values": {"mean_charges_e": {"La": 1.8, "Y": 1.94, "In": 0.64, "Se": -1.25}, "mean_basin_volumes_Å3": {"La": 21.9, "Y": 15.6, "In": 29.6, "Se": 35.1}}, "structure": {"cell": {"a": 7.338, "b": 4.226, "c": 8.017, "beta": 107.63}, "sites": [["La", "1a", 0, 0, 0], ["Y", "1e", 0.5, 0.5, 0], ["In", "1f", 0, 0.5, 0.5], ["In", "1g", 0.5, 0, 0.5], ["Se", "2m", 0.274, 0, 0.7883], ["Se", "2n", 0.2509, 0.5, 0.2168]], "relaxed_in": "r²SCAN+rVV10", "starting_structure": "a calculated one from the Alexandria database"}, "ground_state": {"method": "r²SCAN+rVV10", "program": "our DFT code", "energy_above_hull_meV_per_atom": 87, "magnetic_order": "none"}, "notes_on_the_results": {"notes": ["The remaining notes are on the crystal's structure and ground state.", "At its size, the gap in r²SCAN+rVV10 is typically 20 to 40% too narrow, by our tests, and can be under half the real one."]}, "run_times": {"this_property": ["Our DFT code, r²SCAN+rVV10 single point with Bader charges (8 atoms, 168 k-points): 33 s on 4 vCPUs (AMD EPYC)."]}}